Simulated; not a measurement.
{"formula": "V6MnRh", "space_group": "Amm2", "property": "electric field gradients and quadrupole couplings", "method": {"name": "r²SCAN", "program": "dft", "known_error": "In our tests on 74 crystals, none a known magnet or with a U, 83 quadrupole couplings lay typically 10% from the measured ones, but small ones can be far off, and in four salts with nearly degenerate d orbitals Fe's Mössbauer splittings were mostly 1.6 to 3 times too large."}, "notes": ["The gradients are for atoms at rest. Vzz is the tensor's principal value of largest size. A coupling is the size of eQVzz/h, for the isotope's tabulated quadrupole moment Q (Stone, IAEA, INDC(NDS)-0833, 2021). A site's number counts its element's sites in the structure's order.", "The gradients are those of the magnetic state, whose order, uneven filling of the orbitals or slight distortion can give a site a gradient or an asymmetry that the structure's symmetry forbids. Where it makes a site's atoms differ, the largest is given. An NQR line leaves out the hyperfine field of that order, which would split it.", "The remaining notes are on the crystal's structure and ground state.", "r²SCAN can give a metal moments that are too large, or that the real one lacks, and can choose the wrong order."], "caution": "Some of these results are doubtful; see the notes after them.", "structure": {"cell": {"a": 4.161, "b": 5.935, "c": 8.363}, "sites": [["V", "2a", 0, 0, 0], ["V", "2b", 0.5, 0, 0.2467], ["V", "4d", 0, 0.2421, 0.2474], ["V", "4e", 0.5, 0.2476, 0.4977], ["Mn", "2a", 0, 0, 0.4954], ["Rh", "2b", 0.5, 0, 0.747]], "relaxed_in": "r²SCAN", "starting_structure": "a calculated one from the Alexandria database"}, "values": {"sites": {"V1": {"Vzz_1e21_V_per_m2": -0.65, "asymmetry": 0.05, "Vzz_axis": "along b", "isotope": "51V", "quadrupole_coupling_size_MHz": 0.823, "highest_NQR_line_MHz": 0.176}, "V2": {"Vzz_1e21_V_per_m2": 2.84, "asymmetry": 0.29, "Vzz_axis": "along b", "isotope": "51V", "quadrupole_coupling_size_MHz": 3.58, "highest_NQR_line_MHz": 0.76}, "V3": {"Vzz_1e21_V_per_m2": -0.44, "asymmetry": 0.41, "Vzz_axis": "at 23° to its shortest bond (to Mn)", "isotope": "51V", "quadrupole_coupling_size_MHz": 0.555, "highest_NQR_line_MHz": 0.117}, "V4": {"Vzz_1e21_V_per_m2": -0.54, "asymmetry": 0.93, "Vzz_axis": "along a", "isotope": "51V", "quadrupole_coupling_size_MHz": 0.676, "highest_NQR_line_MHz": 0.131}, "Mn": {"Vzz_1e21_V_per_m2": -2.3, "asymmetry": 0.11, "isotope": "55Mn", "quadrupole_coupling_size_MHz": 18.4, "highest_NQR_line_MHz": 5.5}, "Rh": {"Vzz_1e21_V_per_m2": 1.44, "asymmetry": 0.88}}}, "ground_state": {"method": "r²SCAN", "program": "dft", "energy_above_hull_meV_per_atom": 49, "magnetic_order": "ferrimagnetic"}, "notes_on_the_results": {"notes": ["By Löwdin's projections, V1's d orbitals hold 4.08 electrons, and dxy + dx²−y² − (dxz + dyz)/2 − dz² is −0.02, with z along the axis of Vzz; V2's d orbitals hold 4.09 electrons, and dxy + dx²−y² − (dxz + dyz)/2 − dz² is −0.01, with z along the axis of Vzz; V4's d orbitals hold 3.96 electrons, and dxy + dx²−y² − (dxz + dyz)/2 − dz² is −0.07, with z along the axis of Vzz. These counts move charge from anions to cations, so they compare only between sites with like neighbours, and to about 0.03 electron. A positive imbalance makes Vzz more positive, but uneven p orbitals, which aren't counted, often outweigh it.", "At Mn and Rh, a coarser mesh of k-points may change the gradient by up to a quarter, or by 0.04 × 10²¹ V/m² where it is small.", "Where the asymmetry is near 1, Vzz's sign and axis say little."]}, "run_times": {"this_property": ["r²SCAN single point with electric field gradients, 2 runs (8 atoms, spin-polarised): 2.8 min (1,936 k-points) and 4.5 min (3,920 k-points) on 16 vCPUs (AMD EPYC).", "r²SCAN single point (8 atoms, 864 k-points, spin-polarised): 84 s on 16 vCPUs (AMD EPYC).", "Together these used 2.3 vCPU-hours."]}}